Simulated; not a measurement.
{"formula": "Sr3Ti2O7", "space_group": "I4/mmm", "property": "surface energy and band edges", "of": {"face": "(1 1 0)", "termination": "half a plane of O, with Sr3Ti2O3 at 1.38 Å beneath it as cut"}, "method": {"name": "r²SCAN on a slab, with HSE06 for the band edges that are marked so", "program": "dft", "known_error": "In our tests on ten faces, ionisation energies were on average 0.4 eV off in HSE06 and 0.8 in r²SCAN, and up to 1.1 and 1.7 too low (MgO), and seven faces' affinities 0.3 and 0.4 eV off on average, and up to 0.9 and 1.2; the surface energy is untested."}, "notes": ["The cut leaves half of one plane on each side, and a face that ends in a whole plane can have very different values.", "The cut breaks 24.9 Sr–O (2.65 to 2.77 Å) and 7.1 Ti–O (1.95 Å) bonds per nm², for the two new faces together.", "The slab is bare and stoichiometric. A learned potential (PET-OMat) chose its cut and starting positions, from which r²SCAN relaxed it, with its middle held. A reconstruction may have been missed.", "The remaining notes are on the crystal's structure and ground state.", "The gap in r²SCAN is typically 20 to 30% too narrow, by our tests."], "caution": "Some of these results are doubtful; see the notes after them.", "structure": {"cell": {"a": 3.903, "c": 20.343}, "sites": [["Sr", "2a", 0, 0, 0], ["Sr", "4e", 0, 0, 0.1843], ["Ti", "4e", 0, 0, 0.4024], ["O", "2b", 0, 0, 0.5], ["O", "4e", 0, 0, 0.3065], ["O", "8g", 0, 0.5, 0.0961]], "relaxed_in": "r²SCAN", "starting_structure": "a measured one from the Crystallography Open Database", "slab": {"atoms": 72, "thickness_A": 16.6, "surface_cell": {"a": 5.52, "b": 10.54, "gamma": 105.2}}}, "values": {"surface_energy_J_per_m2": 1.12, "ionisation_energy_eV": 6.03, "electron_affinity_eV": 3.69, "ionisation_energy_hse06_eV": 6.74, "electron_affinity_hse06_eV": 3.3, "gap_at_face_eV": 2.35, "tensile_surface_stress_averaged_over_directions_N_per_m": 0.6, "outer_atoms_move_out_from_slab_middle_A": {"O": -0.3}}, "ground_state": {"method": "r²SCAN", "program": "dft", "energy_above_hull_meV_per_atom": 0, "magnetic_order": "none"}, "notes_on_the_results": {"notes": ["The surface stress isn't converged with thickness: a thinner slab gives 0.2 N/m."]}, "run_times": {"this_property": ["The learned potential PET-OMat, first guess at the structure, which DFT may not use (12 atoms): 12 s on 4 vCPUs (Intel Xeon).", "The learned potential PET-OMat, screening and relaxations of candidate slabs, 3 runs (at most 128 atoms): from 49 s (1 face) to 6.4 min (14 faces) on 16 vCPUs, summing to 9.1 min.", "r²SCAN relaxation in a fixed cell, 8 runs (cell with vacuum): from 10 s (24 atoms, 25 k-points, 4 steps) to 29 min (120 atoms, 6 k-points, 11 steps) on 16 vCPUs, summing to 78 min.", "r²SCAN single point, 8 runs: from 8 s (12 atoms, 108 k-points) to 1.9 min (48 atoms, 8 k-points, cell with vacuum) on 4 vCPUs, summing to 5.4 min.", "r²SCAN single point, 7 runs (cell with vacuum): from 27 s (72 atoms, 6 k-points) to 3.0 min (120 atoms, 6 k-points) on 16 vCPUs (AMD EPYC), summing to 11 min.", "r²SCAN single point with band energies, 4 runs (cell with vacuum): from 27 s (36 atoms, 36 k-points, bands at 23 k-points) to 12 min (120 atoms, 6 k-points, bands at 17 k-points) on 16 vCPUs, summing to 24 min.", "r²SCAN single point with band energies, 2 runs (12 atoms, bands at 1 k-point): 5 s (49 k-points) and 6 s (64 k-points) on 4 vCPUs (AMD EPYC).", "HSE06 single point with band energies (12 atoms, 64 k-points, bands at 3 k-points): 5.5 min on 16 vCPUs (AMD EPYC).", "HSE06 single point, 2 runs (cell with vacuum): 80 s (24 atoms, 16 k-points) and 29 min (48 atoms, 9 k-points) on 16 vCPUs (AMD EPYC).", "HSE06 single point, 2 runs (72 atoms, 4 k-points, cell with vacuum): 12 to 13 min each on 32 vCPUs (AMD EPYC).", "Together these used 56 vCPU-hours.", "These runs were for 4 cuts of its faces together."]}}